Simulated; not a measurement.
{"material": "amorphous B₃₉N₂₂H₂₁Si₁₈ at 2.018 g/cm³", "family": "covalent amorphous films", "design": {"base": "B", "second": "Si", "second_percent": 18, "third": "N", "third_percent": 22, "fourth": "H", "fourth_percent": 21, "packing": 79}, "nominal_atomic_percent": {"B": 39.0, "H": 21.0, "N": 22.0, "Si": 18.0}, "method": "One cell of this glass, which learned potentials quenched from the melt and DFT then relaxed. One cell's values scatter about the glass's. Springs hindered gas molecules from forming while it was hot, and where there is Si they also hinder any O from bonding to C or H. The density is an input. So fast a quench leaves far more dangling bonds than a real film has, and the composition may really crystallise or unmix. VASP then calculated the cells in r²SCAN+rVV10 at one k-point, without spin. A cell counts as relaxed if no force is over 0.15 eV/Å. A learned potential proposes how the ions follow a strain or a field, and directions in which it slides are pinned. That can leave one cell's modulus a fifth too high. The moduli are Voigt's averages, an upper bound. Neighbours are counted within 0.4 Å of the sum of their covalent radii but not across four-membered rings, and their means are over the atoms other than hydrogen. The mean bond length averages each kind of bond's median, and leaves out bonds to hydrogen. The formation energy is from the elements' crystals and molecules, whose runs had their own cutoff and k-meshes, with no correction. The electrons' responses are plain r²SCAN's. The spectrum is of independent electrons on a finer mesh, with the empty bands raised by HSE06's shift. The index is at 633 nm, from ε∞ in a finite field, with that spectrum's dispersion. A defect's absorption can pull a cell's index below √ε∞.", "check_against_measurements": {"summary": "Against measurements on deposited films, at their measured densities, this method's mean error, and its root-mean-square error in a change, were: Young's modulus 15% high and 31% (9 cases, and 4 with no value); index 31% high and 76% (10 cases, and 7 with no value); dielectric constant κ 4% low and 23% (13 cases, and 1 with no value). Over amorphous materials of all sorts, they were 1% high and 2% for 50 bond lengths, and 1% high and 13% for 53 coordination numbers. The index did no better than predicting no change. No formation energy or thermal conductivity was compared.", "properties": {"Young's modulus": {"bar": "missed, with an error in a change of 31%, against a bar of 22% and 143% for predicting no change", "least_change_taken_as_resolved": "37%"}, "dielectric constant κ": {"bar": "missed, with an error in a change of 23%, against a bar of 15% and 40% for predicting no change", "least_change_taken_as_resolved": "27%"}, "mean bond length": {"bar": "missed, with an error in a change of 2.7% among films, against a bar of 2% and 22% for predicting no change", "least_change_taken_as_resolved": "4%"}, "mean coordination number": {"bar": "missed, with an error in a change of 13% (15% among films), against a bar of 10% and 69% for predicting no change", "least_change_taken_as_resolved": "17%"}}, "failed": {"refractive index": "an error in a change of 76%, against a bar of 3.5% and 18% for predicting no change"}}, "caution": "Some of these results are doubtful; see the notes after them.", "atoms_in_the_cell": {"B": 45, "H": 25, "N": 26, "Si": 21}, "density_g_per_cm3": 2.018, "youngs_modulus_gpa": 124.766, "mean_coordination": 3.989, "mean_bond_length_angstrom": 1.755, "formation_energy_ev_per_atom": -0.343, "pressure_gpa": -0.442, "bulk_modulus_gpa": 81.314, "shear_modulus_gpa": 50.136, "failures": [], "structure_from_the_learned_potential": {"cubic_cell_side_angstrom": 10.644, "positions_angstrom": {"B": [[5.743, 2.234, 2.34], [4.299, 4.17, 10.177], [5.164, 5.933, 7.993], [6.433, 3.33, 8.179], [6.506, 7.197, 7.881], [3.965, 7.277, 10.274], [6.46, 6.065, 9.262], [5.612, 3.793, 2.983], [5.685, 6.914, 0.064], [5.585, 4.486, 9.075], [5.21, 8.526, 10.175], [7.376, 4.561, 9.07], [3.972, 8.363, 8.866], [9.471, 6.077, 2.923], [6.713, 7.805, 9.612], [3.663, 6.65, 8.601], [10.542, 5.444, 5.817], [7.279, 1.572, 2.043], [6.448, 3.544, 6.467], [9.025, 10.262, 2.295], [2.616, 10.387, 0.563], [6.935, 5.904, 3.422], [1.671, 2.684, 0.705], [0.35, 0.691, 6.603], [10.339, 2.807, 5.291], [2.591, 4.069, 10.128], [0.278, 4.145, 2.285], [1.478, 7.378, 5.838], [1.237, 6.12, 3.562], [5.787, 8.004, 3.937], [10.572, 8.26, 2.881], [8.391, 1.623, 4.936], [5.692, 8.689, 8.461], [1.718, 0.979, 10.425], [4.714, 7.587, 7.464], [4.733, 5.816, 9.748], [2.421, 8.429, 3.633], [10.279, 1.687, 8.725], [1.995, 2.068, 5.39], [8.083, 8.095, 3.071], [6.592, 10.105, 2.987], [7.864, 3.968, 7.385], [1.881, 2.528, 9.634], [5.098, 4.278, 7.339], [7.542, 0.511, 5.645]], "H": [[2.809, 0.961, 5.915], [8.779, 3.204, 7.404], [2.113, 4.771, 0.343], [4.126, 0.559, 8.567], [6.367, 2.201, 8.592], [3.702, 5.854, 5.359], [5.256, 9.474, 0.249], [3.539, 10.442, 1.348], [1.093, 10.405, 6.734], [6.015, 6.614, 1.161], [3.366, 9.089, 3.261], [3.114, 9.167, 8.675], [3.075, 7.25, 0.42], [2.405, 9.284, 0.175], [0.954, 0.353, 9.756], [5.748, 4.548, 6.128], [4.897, 8.604, 4.546], [10.035, 5.212, 10.192], [7.37, 10.107, 5.122], [4.023, 3.847, 7.101], [2.727, 6.809, 2.213], [1.249, 7.542, 6.999], [6.008, 9.748, 8.01], [8.015, 4.192, 10.001], [2.381, 2.833, 6.38]], "N": [[7.642, 0.179, 2.326], [0.38, 3.047, 1.342], [1.429, 4.732, 2.926], [8.359, 2.477, 1.734], [9.08, 2.674, 4.46], [0.796, 2.588, 8.572], [2.658, 6.875, 3.234], [2.529, 2.447, 4.129], [0.167, 3.982, 5.913], [2.896, 2.561, 1.653], [9.925, 0.903, 7.566], [0.895, 6.266, 5.147], [4.308, 4.474, 3.205], [0.022, 6.849, 2.944], [7.822, 7.2, 7.127], [9.618, 4.685, 2.678], [9.477, 1.506, 9.96], [2.418, 8.299, 5.204], [0.58, 1.631, 5.559], [5.713, 6.616, 3.844], [10.155, 0.392, 1.83], [9.233, 8.891, 2.733], [8.15, 6.665, 3.182], [6.894, 4.472, 3.252], [1.136, 9.018, 2.977], [6.808, 8.747, 3.334]], "Si": [[2.804, 1.208, 2.913], [8.144, 0.38, 9.662], [9.795, 1.901, 0.988], [4.529, 2.578, 0.737], [4.105, 5.988, 3.959], [4.257, 0.354, 5.81], [2.784, 3.706, 3.026], [1.147, 10.502, 2.125], [10.545, 8.32, 9.306], [3.608, 1.098, 9.845], [3.857, 8.69, 6.026], [6.011, 1.772, 5.7], [2.055, 5.387, 8.62], [1.229, 3.698, 7.314], [8.431, 8.729, 10.1], [8.895, 8.501, 7.638], [8.384, 3.604, 3.001], [8.822, 5.737, 7.108], [5.023, 0.693, 3.485], [10.442, 6.004, 8.998], [8.393, 0.11, 7.388]]}}, "structure_relaxed_by_dft": {"cubic_cell_side_angstrom": 10.644, "positions_angstrom": {"B": [[5.755, 2.232, 2.386], [4.318, 4.084, 10.192], [5.168, 5.937, 7.962], [6.421, 3.334, 8.132], [6.518, 7.212, 7.924], [3.907, 7.199, 10.262], [6.418, 6.054, 9.284], [5.617, 3.795, 3.006], [5.611, 6.828, 0.091], [5.644, 4.502, 9.07], [5.156, 8.451, 10.249], [7.446, 4.563, 8.967], [3.952, 8.334, 8.9], [9.47, 6.072, 2.921], [6.689, 7.765, 9.7], [3.629, 6.625, 8.561], [10.514, 5.422, 5.827], [7.285, 1.576, 2.054], [6.441, 3.575, 6.427], [9.029, 10.258, 2.288], [2.644, 10.428, 0.566], [6.937, 5.904, 3.437], [1.706, 2.769, 0.683], [0.38, 0.768, 6.648], [10.331, 2.797, 5.283], [2.582, 4.116, 10.142], [0.277, 4.135, 2.297], [1.45, 7.376, 5.841], [1.217, 6.118, 3.56], [5.801, 8.002, 3.921], [10.573, 8.258, 2.873], [8.409, 1.537, 4.835], [5.672, 8.667, 8.543], [1.746, 0.936, 10.368], [4.717, 7.601, 7.49], [4.688, 5.761, 9.673], [2.421, 8.423, 3.634], [10.269, 1.728, 8.713], [1.974, 2.092, 5.35], [8.09, 8.093, 3.065], [6.581, 10.096, 2.932], [7.848, 3.972, 7.292], [1.882, 2.486, 9.638], [5.111, 4.299, 7.297], [7.509, 0.479, 5.559]], "H": [[2.831, 0.939, 5.888], [8.799, 3.252, 7.3], [2.126, 4.745, 0.431], [4.202, 0.564, 8.563], [6.355, 2.194, 8.493], [3.684, 5.826, 5.389], [5.17, 9.364, 0.368], [3.54, 10.574, 1.388], [1.193, 10.567, 6.905], [5.899, 6.471, 1.188], [3.386, 9.058, 3.263], [3.1, 9.152, 8.718], [3.003, 7.125, 0.389], [2.474, 9.286, 0.273], [1.006, 0.309, 9.673], [5.743, 4.633, 6.145], [4.929, 8.626, 4.557], [10.082, 5.256, 10.258], [7.257, 10.03, 5.172], [4.02, 3.858, 7.117], [2.725, 6.804, 2.23], [1.202, 7.548, 7.0], [5.99, 9.755, 8.152], [8.15, 4.237, 9.867], [2.403, 2.81, 6.394]], "N": [[7.644, 0.176, 2.299], [0.398, 3.051, 1.328], [1.424, 4.728, 2.931], [8.351, 2.485, 1.713], [9.085, 2.644, 4.445], [0.818, 2.594, 8.551], [2.648, 6.872, 3.252], [2.555, 2.459, 4.126], [0.159, 3.974, 5.928], [2.909, 2.563, 1.647], [9.896, 0.993, 7.535], [0.852, 6.263, 5.16], [4.307, 4.494, 3.186], [0.021, 6.846, 2.926], [7.83, 7.261, 7.168], [9.623, 4.672, 2.703], [9.485, 1.507, 9.946], [2.416, 8.292, 5.221], [0.586, 1.62, 5.527], [5.706, 6.615, 3.868], [10.162, 0.397, 1.824], [9.237, 8.896, 2.741], [8.15, 6.662, 3.19], [6.892, 4.468, 3.288], [1.141, 9.024, 2.988], [6.805, 8.744, 3.296]], "Si": [[2.791, 1.205, 2.906], [8.148, 0.354, 9.604], [9.799, 1.902, 0.971], [4.568, 2.526, 0.771], [4.096, 5.988, 3.985], [4.271, 0.358, 5.754], [2.791, 3.718, 3.011], [1.146, 10.498, 2.128], [10.573, 8.372, 9.304], [3.642, 1.082, 9.828], [3.862, 8.676, 6.016], [6.017, 1.77, 5.689], [2.025, 5.386, 8.616], [1.261, 3.691, 7.289], [8.43, 8.705, 10.082], [8.858, 8.622, 7.687], [8.377, 3.596, 3.008], [8.847, 5.799, 7.192], [4.983, 0.648, 3.439], [10.454, 6.057, 9.057], [8.372, 0.199, 7.31]]}}, "notes_on_the_results": {"known_limit": "A later test found that the cells of amorphous B₃₉N₂₂H₂₁Si₁₈ at 2.018 g/cm³ (a packing of 79) have partly unmixed. On average, N is 40% of the atoms in a cell's richer half and 4% in the other, where a random mix would give about 28% and 16%. The means over the cells may therefore depend on their size, and needn't be a uniform film's. "}, "run_times": ["melt and quenches on learned NEPs in LAMMPS, and an anneal on PET-MAD-S 1.6, 6 runs (115 to 119 atoms): 6,173 to 7,317 s each on 4 vCPUs (AMD EPYC).", "r²SCAN+rVV10 relaxation in VASP, 6 runs (115 to 119 atoms): 376 to 942 s each on 16 vCPUs (AMD EPYC, Intel Xeon).", "r²SCAN response to a field in VASP, with no result: 2,449 s on 16 vCPUs (AMD EPYC).", "r²SCAN+rVV10 elastic constants in VASP, 6 runs (115 to 119 atoms): 674 to 1,167 s each on 16 vCPUs (AMD EPYC, Intel Xeon).", "HSE06 levels in VASP, 4 runs (115 to 117 atoms): 80 to 113 s each on 16 vCPUs (AMD EPYC).", "r²SCAN optical spectrum in VASP, 4 runs (115 to 117 atoms): 232 to 474 s each on 16 vCPUs (AMD EPYC, Intel Xeon).", "r²SCAN response to a field in VASP, 3 runs (115 to 117 atoms): 1,289 to 1,446 s each on 16 vCPUs (AMD EPYC).", "r²SCAN+rVV10 force constants in VASP, 3 runs (115 to 117 atoms): 502 to 708 s each on 16 vCPUs (AMD EPYC, Intel Xeon)."]}